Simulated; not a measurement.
{"material": "amorphous SiO₂/largely crystalline HfO₂ with an oxide layer of 75% Al and 25% Ga", "family": "dipole layers between amorphous silica and largely crystalline hafnia", "design": {"dopant": "Ga", "codopant": "Al", "share": 75}, "added_cations_1e14_per_cm2": {"Al": 5.44, "Ga": 1.81}, "method": "Learned potentials made this structure. NEP89 quenched the two films, and PET-MAD relaxed them, and then, with every mass set to 25 u, melted the middle of the stack at 5000 K, held it at 3200 K for 4.5 ps, cooled it to 1400 K in 9 ps and then to 100 K, and relaxed it. r²SCAN at 500 eV (PAW, Γ point, dipole correction) then relaxed it for up to 12 steps, towards 0.12 eV/Å. Atoms tagged 0 stayed where the potentials put them, and those tagged 2 moved as one body. The undoped stacks' and crystalline oxides' values were calculated beforehand in the DFT code, with the same PAW files. A threshold shift is the vacuum step of a blank, which is the same stack with a layer of HfO₂, less this stack's.", "check_against_measurements": "This method missed its check: for six elements, differences between mean shifts were 0.32 V off, where 0.25 was allowed and predicting no change gives 0.44. That supports a large change's direction, and not its size. The other quantities are unchecked. Measured with Al alone, in other stacks: +40 mV for each 10¹⁴/cm² (Suarez-Segovia et al., IEEE Electron Device Letters), and +0.12 V for 0.56 nm of its oxide (Zheng et al., IEEE Transactions on Electron Devices, 2022). No measured shift was compared for Ga.", "limits": "There is no silicon channel, gate metal or fixed charge, and the layer was put at the interface by hand. The potentials have no explicit long-range electrostatics. PET-MAD's energies favour large dipoles more than r²SCAN's do, so it probably exaggerates differences between layers. The slab's free faces can set its gap. The melt's height is fixed by an assumed volume for each oxide, which the added thickness mostly repeats.", "note": "This is one small glass. Its step scatters from glass to glass by 0.6 to 1.2 V, depending on the layer, so only the mean of many is a prediction. A state's shares are as the DFT code divides it among the atoms, and another division would give other shares.", "zero_of_the_shifts": "The blank only adds HfO₂ to HfO₂, which should shift nothing, yet its vacuum step lies 0.26 ± 0.05 V from that of the stack with no layer, for an unknown cause. So the zero of these shifts is unsure by about that much, and those from the blank were mostly more negative than the measured ones.", "threshold_shift_of_all_cells_V": {"mean": 0.193, "standard_error": 0.076, "cells": 128, "mean_from_the_stack_with_no_layer": 0.458}, "r2SCAN": {"vacuum_step_hafnia_less_silica_eV": -1.783, "slab_gap_eV": 4.123, "highest_filled_state_shares": {"O": 0.96, "Si": 0.0, "Hf": 0.02, "Al": 0.01, "Ga": 0.0}, "lowest_empty_state_shares": {"O": 0.46, "Si": 0.0, "Hf": 0.42, "Al": 0.0, "Ga": 0.12}, "threshold_shift_V": 0.767, "largest_force_left_eV_per_angstrom": 0.077, "dopants": {"Al": {"effective_coordination_number": 3.96, "oxygen_bond_angstrom": 1.773, "share_of_its_oxygens_on_Si": 0.37, "share_of_its_oxygens_on_Hf": 0.63}, "Ga": {"effective_coordination_number": 4.13, "oxygen_bond_angstrom": 1.868, "share_of_its_oxygens_on_Si": 0.33, "share_of_its_oxygens_on_Hf": 0.67}}, "Si_O_Si_bridges": 43, "oxygens_on_one_Si": 10, "O_O_bonds": 0}, "structure_from_the_learned_potentials": {"cell_angstrom": [10.5, 10.5, 29.0], "elements": "O Si O O O Si Si Si Si O O Si O O O O Si O O O O O O Si O Si O O O O O Si O O O O Si O O Si O O Si O Si Si O O O Si Si Si Si O Si Si O Si O O O Si Si O O O O O O O O O O Hf O O O Hf Hf Hf O O O Hf O O O O Hf Hf Hf Hf O Hf Hf O O O O O Hf Hf O O O Hf Hf Hf O O O O O O O Hf O O O O O O O Hf O O Hf Hf Hf O O Hf O O O O Hf O O O O O O Hf O O Al Al Al O O Al O Ga O Ga O O O Al Al O O O", "tags": "10011101111111000001100011010111011110101011100001010001110100000111000122221112212121111111212211222121222122221112111221121212211122112211221211111111111111111111", "positions_angstrom": [[3.874, 1.383, 12.089], [4.524, 10.298, 6.078], [1.972, 4.996, 6.624], [3.102, 8.773, 12.061], [1.966, 5.108, 11.102], [2.548, 3.363, 14.788], [3.104, 3.962, 7.194], [9.575, 7.972, 12.269], [4.596, 8.19, 11.558], [1.177, 8.734, 10.179], [8.798, 6.956, 13.227], [1.601, 9.283, 11.633], [2.135, 3.792, 13.306], [7.529, 3.018, 10.711], [4.598, 0.019, 7.716], [3.506, 0.895, 5.415], [0.924, 6.164, 7.089], [7.426, 4.479, 6.471], [9.435, 8.549, 8.788], [10.483, 5.044, 13.042], [6.602, 0.256, 11.435], [1.912, 10.171, 7.019], [0.801, 6.593, 8.658], [9.848, 1.529, 6.422], [0.572, 8.604, 12.755], [9.039, 5.396, 13.669], [3.828, 8.836, 5.854], [8.718, 1.471, 12.396], [4.62, 3.964, 6.527], [3.996, 2.54, 14.654], [4.431, 4.094, 10.966], [0.076, 7.705, 9.578], [3.237, 8.404, 8.372], [0.143, 1.252, 17.886], [5.402, 4.932, 13.232], [2.043, 6.529, 13.45], [2.773, 1.217, 10.957], [7.57, 10.186, 7.671], [6.37, 2.361, 13.138], [2.565, 8.672, 6.898], [3.245, 0.225, 9.778], [9.697, 3.078, 6.829], [7.752, 2.784, 12.304], [4.463, 6.612, 11.327], [5.31, 5.275, 11.654], [2.15, 1.126, 6.298], [9.974, 0.565, 7.735], [9.91, 5.659, 6.705], [6.497, 2.114, 7.058], [2.987, 4.138, 10.236], [7.138, 0.727, 6.488], [8.191, 0.184, 11.489], [8.919, 4.444, 7.177], [8.658, 4.427, 8.795], [4.135, 9.626, 9.001], [7.3, 4.317, 9.753], [5.025, 8.902, 10.146], [1.557, 5.206, 12.702], [6.092, 4.233, 8.673], [8.631, 5.456, 15.212], [2.488, 2.455, 7.193], [8.942, 10.105, 8.553], [6.124, 3.7, 7.13], [1.508, 7.546, 6.415], [8.492, 1.073, 5.643], [6.753, 5.416, 10.842], [8.787, 0.283, 9.997], [9.834, 7.126, 10.899], [3.309, 4.565, 8.659], [6.03, 0.002, 5.542], [0.724, 1.404, 5.565], [2.349, 2.638, 10.306], [3.706, 2.722, 21.767], [5.456, 3.839, 22.049], [0.209, 5.249, 21.567], [5.449, 5.21, 23.518], [5.452, 6.585, 19.6], [6.956, 0.352, 19.551], [7.369, 5.515, 19.443], [7.208, 1.256, 23.158], [7.206, 10.499, 21.576], [5.175, 1.378, 19.391], [1.955, 10.459, 23.53], [5.849, 2.809, 17.896], [7.203, 7.973, 21.759], [5.397, 9.327, 19.861], [1.913, 9.254, 19.833], [1.854, 7.309, 16.087], [1.93, 8.002, 17.966], [3.619, 0.104, 19.357], [0.196, 5.131, 19.444], [1.946, 2.705, 18.258], [3.694, 5.25, 21.567], [10.004, 1.388, 16.016], [8.959, 3.837, 22.052], [8.952, 5.212, 23.519], [3.809, 3.62, 18.04], [5.602, 4.075, 19.815], [8.961, 10.46, 23.528], [5.456, 10.46, 23.532], [5.453, 9.09, 22.059], [3.869, 5.242, 19.321], [3.703, 10.498, 21.575], [7.191, 9.603, 18.012], [0.208, 2.722, 21.769], [3.699, 6.501, 23.152], [1.956, 3.84, 22.055], [0.318, 10.474, 19.44], [0.208, 0.0, 21.571], [0.202, 7.974, 21.762], [5.46, 2.402, 23.578], [1.948, 7.653, 23.582], [8.95, 4.171, 19.989], [4.123, 6.466, 17.502], [3.033, 1.015, 17.542], [3.707, 1.253, 23.158], [7.26, 4.422, 17.8], [7.384, 7.131, 18.064], [9.341, 6.641, 19.387], [1.959, 2.402, 23.586], [5.454, 7.65, 23.58], [1.93, 6.422, 19.101], [7.518, 1.85, 18.489], [7.201, 6.503, 23.148], [1.913, 1.309, 19.772], [7.199, 5.248, 21.563], [3.614, 0.697, 15.627], [8.954, 9.09, 22.055], [0.208, 1.251, 23.159], [2.43, 9.75, 14.954], [6.24, 3.611, 15.779], [5.55, 8.014, 18.13], [7.21, 2.724, 21.765], [8.949, 7.652, 23.579], [6.08, 8.726, 16.003], [2.038, 4.015, 19.942], [1.952, 9.09, 22.055], [3.701, 7.973, 21.768], [4.005, 7.471, 14.794], [3.679, 9.052, 17.939], [1.953, 5.21, 23.529], [8.957, 2.403, 23.585], [8.919, 9.627, 19.905], [0.202, 6.504, 23.152], [0.537, 4.036, 17.855], [5.561, 1.029, 16.64], [6.873, 10.31, 16.376], [2.284, 8.031, 14.403], [3.345, 6.268, 15.927], [1.505, 0.398, 11.641], [8.49, 0.188, 15.803], [5.502, 3.494, 14.215], [5.639, 8.432, 12.743], [5.422, 0.743, 12.681], [0.065, 8.891, 18.007], [8.828, 8.23, 18.528], [1.661, 2.181, 15.533], [9.04, 2.941, 15.938], [2.877, 4.65, 15.659], [5.288, 8.616, 14.441], [7.881, 4.218, 16.147], [5.054, 10.414, 14.296], [8.178, 4.144, 13.037], [8.689, 9.294, 12.128]]}, "structure_after_r2SCAN": {"cell_angstrom": [10.5, 10.5, 29.0], "elements": "O Si O O O Si Si Si Si O O Si O O O O Si O O O O O O Si O Si O O O O O Si O O O O Si O O Si O O Si O Si Si O O O Si Si Si Si O Si Si O Si O O O Si Si O O O O O O O O O O Hf O O O Hf Hf Hf O O O Hf O O O O Hf Hf Hf Hf O Hf Hf O O O O O Hf Hf O O O Hf Hf Hf O O O O O O O Hf O O O O O O O Hf O O Hf Hf Hf O O Hf O O O O Hf O O O O O O Hf O O Al Al Al O O Al O Ga O Ga O O O Al Al O O O", "tags": "10011101111111000001100011010111011110101011100001010001110100000111000122221112212121111111212211222121222122221112111221121212211122112211221211111111111111111111", "positions_angstrom": [[4.003, 1.369, 12.065], [4.524, 10.298, 6.078], [1.972, 4.996, 6.624], [3.238, 8.752, 12.038], [2.095, 5.122, 11.079], [2.889, 3.326, 14.702], [3.104, 3.962, 7.194], [9.703, 8.001, 12.282], [4.721, 8.164, 11.482], [1.226, 8.754, 10.173], [8.928, 6.983, 13.24], [1.718, 9.259, 11.628], [2.317, 3.782, 13.284], [7.602, 3.03, 10.678], [4.598, 0.019, 7.716], [3.506, 0.895, 5.415], [0.924, 6.164, 7.089], [7.426, 4.479, 6.471], [9.435, 8.549, 8.788], [10.68, 5.107, 12.952], [6.766, 0.255, 11.38], [1.912, 10.171, 7.019], [0.801, 6.593, 8.658], [9.848, 1.529, 6.422], [0.718, 8.56, 12.748], [9.257, 5.425, 13.611], [3.828, 8.836, 5.854], [8.903, 1.517, 12.333], [4.62, 3.964, 6.527], [4.331, 2.506, 14.546], [4.527, 4.075, 10.957], [0.107, 7.734, 9.572], [3.237, 8.404, 8.372], [0.633, 1.204, 17.767], [5.54, 4.95, 13.205], [2.311, 6.507, 13.425], [2.847, 1.212, 10.986], [7.57, 10.186, 7.671], [6.57, 2.384, 13.069], [2.565, 8.672, 6.898], [3.26, 0.206, 9.798], [9.697, 3.078, 6.829], [7.94, 2.822, 12.245], [4.526, 6.591, 11.267], [5.393, 5.278, 11.626], [2.15, 1.126, 6.298], [9.974, 0.565, 7.735], [9.91, 5.659, 6.705], [6.497, 2.114, 7.058], [3.076, 4.124, 10.23], [7.138, 0.727, 6.488], [8.351, 0.207, 11.486], [8.919, 4.444, 7.177], [8.658, 4.427, 8.795], [4.135, 9.626, 9.001], [7.319, 4.318, 9.732], [5.096, 8.905, 10.078], [1.762, 5.214, 12.68], [6.092, 4.233, 8.673], [9.003, 5.436, 15.181], [2.488, 2.455, 7.193], [8.942, 10.105, 8.553], [6.124, 3.7, 7.13], [1.508, 7.546, 6.415], [8.492, 1.073, 5.643], [6.827, 5.433, 10.818], [8.919, 0.286, 9.994], [9.888, 7.159, 10.902], [3.309, 4.565, 8.659], [6.03, 0.002, 5.542], [0.724, 1.404, 5.565], [2.429, 2.63, 10.337], [4.274, 2.645, 21.595], [6.025, 3.761, 21.877], [0.778, 5.172, 21.395], [6.018, 5.132, 23.346], [5.999, 6.492, 19.406], [7.515, 0.24, 19.366], [7.932, 5.438, 19.275], [7.777, 1.178, 22.986], [7.775, 10.422, 21.404], [5.728, 1.283, 19.235], [2.524, 10.382, 23.358], [6.355, 2.7, 17.76], [7.772, 7.896, 21.587], [5.959, 9.236, 19.691], [2.479, 9.18, 19.676], [2.293, 7.231, 16.013], [2.502, 7.928, 17.866], [4.171, 0.031, 19.204], [0.753, 5.061, 19.275], [2.456, 2.629, 18.112], [4.263, 5.172, 21.395], [10.459, 1.331, 15.899], [9.528, 3.76, 21.88], [9.521, 5.135, 23.347], [4.335, 3.534, 17.888], [6.138, 3.986, 19.671], [9.53, 10.383, 23.356], [6.025, 10.383, 23.36], [6.022, 9.013, 21.887], [4.415, 5.155, 19.152], [4.272, 10.421, 21.403], [7.709, 9.512, 17.808], [0.777, 2.645, 21.597], [4.268, 6.423, 22.98], [2.525, 3.763, 21.883], [0.868, 10.403, 19.279], [0.776, -0.077, 21.399], [0.771, 7.897, 21.59], [6.028, 2.325, 23.406], [2.517, 7.576, 23.41], [9.518, 4.1, 19.821], [4.615, 6.408, 17.334], [3.541, 0.946, 17.42], [4.276, 1.176, 22.986], [7.767, 4.312, 17.68], [7.938, 7.058, 17.908], [9.913, 6.57, 19.19], [2.528, 2.325, 23.413], [6.023, 7.573, 23.408], [2.5, 6.349, 18.998], [8.051, 1.744, 18.305], [7.77, 6.426, 22.976], [2.456, 1.226, 19.632], [7.768, 5.171, 21.391], [4.007, 0.634, 15.501], [9.523, 9.013, 21.883], [0.777, 1.174, 22.987], [2.759, 9.711, 14.892], [6.644, 3.576, 15.675], [6.087, 7.926, 17.948], [7.779, 2.646, 21.592], [9.518, 7.575, 23.407], [6.549, 8.652, 15.796], [2.574, 3.926, 19.777], [2.521, 9.013, 21.883], [4.27, 7.896, 21.596], [4.378, 7.449, 14.662], [4.233, 8.995, 17.769], [2.522, 5.133, 23.357], [9.526, 2.326, 23.413], [9.461, 9.535, 19.722], [0.771, 6.427, 22.98], [1.073, 3.976, 17.681], [6.045, 0.941, 16.462], [7.36, 10.225, 16.183], [2.645, 7.999, 14.344], [3.782, 6.213, 15.784], [1.62, 0.376, 11.713], [8.988, 0.094, 15.634], [5.789, 3.524, 14.174], [5.867, 8.363, 12.568], [5.596, 0.8, 12.587], [0.634, 8.826, 17.862], [9.392, 8.154, 18.322], [2.059, 2.116, 15.462], [9.472, 2.87, 15.746], [3.299, 4.592, 15.567], [5.675, 8.561, 14.28], [8.309, 4.123, 16.02], [5.374, 10.347, 14.155], [8.363, 4.186, 12.985], [8.854, 9.353, 12.191]]}, "run_times": ["melt and quench of 2 cells with the learned potential PET-MAD, 64 runs (164 atoms): 2,020 to 6,448 s each on 4 vCPUs (AMD EPYC, Intel Xeon).", "r²SCAN relaxation, 128 runs (164 atoms): 102 to 666 s each on 16 vCPUs (AMD EPYC, Intel Xeon).", "HSE06 single point, 4 runs (164 atoms): 408 to 1,128 s each on 16 vCPUs (AMD EPYC, Intel Xeon)."]}